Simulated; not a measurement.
{"formula": "C24H24Cl6Cu2N4O8", "space_group": "P-1", "property": "effective masses", "method": {"name": "r²SCAN+rVV10 without spin–orbit coupling or phonons, as the bare bands' conductivity masses, averaged over each edge's carriers at 300 K", "program": "The DFT code and BoltzTraP2 26.3.1"}, "notes": ["A carrier's mass is the harmonic mean over directions.", "The distance to the next band is the least at one k-point, among the states within 0.1 eV of the edge.", "The moments are held in their order, which a real crystal may have lost at 300 K. Another order, even of nearly the same energy, can halve or double a heavy mass.", "Values are capped at 50 mₑ. A heavier mass is only rough, and the interpolation's noise can make it far too light.", "Coordinates of k are in the reciprocal axes of the conventional cell.", "The remaining notes are on the crystal's structure and ground state.", "Without a U, the gap in r²SCAN+rVV10 of a compound with moments on an open d shell can be several times too narrow.", "r²SCAN+rVV10 can choose the wrong magnetic order, or give one to a crystal that really has none."], "caution": "Some of these results are doubtful; see the notes after them.", "structure": {"cell": {"a": 7.467, "b": 7.776, "c": 13.638, "alpha": 103.65, "beta": 103.55, "gamma": 89.07}, "sites": [["N", "2i", 0.1182, 0.2871, 0.2108], ["N", "2i", 0.1284, 0.2898, 0.3098], ["H", "2i", -0.0033, 0.7503, 0.5793], ["H", "2i", 0.0358, 0.7703, 0.9383], ["H", "2i", 0.0829, 0.3823, 0.6714], ["H", "2i", 0.0987, 0.9294, 0.437], ["H", "2i", 0.1853, 0.053, 0.025], ["H", "2i", 0.211, 1.0183, 0.5705], ["H", "2i", 0.2716, 0.2576, 0.7163], ["H", "2i", 0.2666, 0.4808, 0.7809], ["H", "2i", 0.2939, 0.8775, 0.7077], ["H", "2i", 0.2619, 0.575, 0.2238], ["H", "2i", 0.317, 0.0437, 0.4727], ["H", "2i", 0.4499, 0.1894, 0.1647], ["Cu", "2i", 0.3748, 0.4165, 0.4234], ["C", "2i", 0.0164, 0.7648, 0.6622], ["C", "2i", 0.0342, 0.778, 0.8597], ["C", "2i", 0.1788, 0.8344, 0.7332], ["C", "2i", 0.1886, 0.8469, 0.8375], ["C", "2i", 0.231, 0.3886, 0.705], ["C", "2i", 0.2302, 0.9535, 0.4938], ["C", "2i", 0.2519, 0.6753, 0.1793], ["C", "2i", 0.3235, 0.0287, 0.0144], ["C", "2i", 0.3271, 0.7839, 0.4968], ["C", "2i", 0.3351, 0.4364, 0.6325], ["C", "2i", 0.3487, 0.9244, 0.9203], ["C", "2i", 0.4727, 0.1044, 0.0936], ["O", "2i", 0.2585, 0.6467, 0.4288], ["O", "2i", 0.2656, 0.3806, 0.5364], ["O", "2i", 0.473, 0.7912, 0.5678], ["O", "2i", 0.4853, 0.5264, 0.6719], ["Cl", "2i", 0.0146, 0.7021, 0.1263], ["Cl", "2i", 0.3666, 0.5982, 0.078], ["Cl", "2i", 0.3555, 0.8763, 0.2628]], "relaxed_in": "r²SCAN+rVV10", "starting_structure": "a measured one from the Crystallography Open Database"}, "values": {"electron_mass_mₑ": "over 50", "electron_masses_by_direction_mₑ": {"at 11° from [1−10]": "over 50", "at 9° from [110]": "over 50", "normal to the ab plane": "over 50"}, "electron_density_of_states_mass_mₑ": 14, "effective_density_of_conduction_states_at_300_K_per_cm3": 1.3e+21, "conduction_bottom_at": "zone-boundary point k = (0.5, −0.5, 0)", "distance_to_the_next_conduction_band_of_its_spin_eV": 0.54, "hole_mass_mₑ": "over 50", "hole_masses_by_direction_mₑ": {"at 14° from the normal to the ac plane": "over 50", "at 28° from [101]": "over 50", "at 12° from [10−1]": "over 50"}, "hole_density_of_states_mass_mₑ": 19, "effective_density_of_valence_states_at_300_K_per_cm3": 2.1e+21, "valence_top_at": "zone-boundary point k = (0.5, −0.5, 0)", "distance_to_the_next_valence_band_of_its_spin_eV": 0.47}, "ground_state": {"method": "r²SCAN+rVV10", "program": "dft", "energy_above_hull_meV_per_atom": 301, "magnetic_order": "antiferromagnetic"}, "notes_on_the_results": {"notes": ["Electrons, whose edge lies at the zone-boundary point k = (0.5, −0.5, 0): 60 mₑ at 11° from [1−10], 93 at 9° from [110] and 22000 normal to the ab plane, with a harmonic mean of 110. Their density-of-states mass, with all bands and valleys, is 13.7 mₑ. At the edge's own wavevector, the next band of its spin lies 0.62 eV higher. Among the states within 0.1 eV of the edge, that vertical distance falls to about 0.54 eV.", "Holes, whose edge lies at the zone-boundary point k = (0.5, −0.5, 0): 370 mₑ at 14° from the normal to the ac plane, 760 at 28° from [101] and 5500 at 12° from [10−1], with a harmonic mean of 710. Their density-of-states mass, with all bands and valleys, is 19.2 mₑ. At the edge's own wavevector, the next band of its spin lies 0.53 eV lower. Among the states within 0.1 eV of the edge, that vertical distance falls to about 0.47 eV.", "HSE06 puts the conduction bottom at zone-boundary point k = (0, 0.5, 0), so the electrons' masses may differ from these.", "The gap of these bands, 1.43 eV, is well under HSE06's, 3.81, but HSE06 can overstate the gaps of such compounds, so either may be the nearer.", "The remaining notes are on the crystal's structure and ground state.", "Its volume ends 6% smaller than in the measured structure from which it began. The calculation leaves out thermal and zero-point expansion."], "on_the_method": {"known_error": "We have no test on magnets or on bands as narrow as its electrons' and holes', whose masses depend strongly on the functional, and whose real carriers often hop as small polarons."}}, "run_times": {"this_property": ["r²SCAN+rVV10 single point with band energies, 4 runs (68 atoms, 72 k-points, spin-polarised): from 2.9 min (bands at 32 k-points) to 8.8 min (bands at 320 k-points) on 16 vCPUs (AMD EPYC), summing to 23 min.", "BoltzTraP2, band interpolation and Boltzmann transport (68 atoms, 6 bands, 46 irreducible k-points): 2 s on 4 vCPUs (AMD EPYC).", "Together these used 6.0 vCPU-hours."]}}